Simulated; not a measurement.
{"formula": "Ca8In2Sn", "space_group": "C2/m", "property": "relaxed structure and formation energy", "method": {"name": "r²SCAN", "program": "dft", "known_error": "On alloys and other crystals with few anions or none in our tests, it missed measured formation enthalpies by 0.05 eV per atom and volumes by 1.5% on average. Its competing phases and elements may have used any of our builds. Put on one zero, their energies agreed within 0.13 meV per atom in nine of ten, but about one magnetic run in fifty ended in another state."}, "notes": ["A learned potential took the relaxation's first steps, and DFT finished it. No distortion of lower symmetry was looked for, except any that an order of spins or orbitals brings, so the crystal may be unstable against one.", "The values with spin–orbit coupling rest on a further run, with no atom moved and the spins started along c. All the others leave it out.", "The hull is built from a list of measured and predicted phases of these elements, in the same method. Most of those were relaxed by a learned potential and then loosely by DFT, which in a few left the potential's cell as it was.", "The states at the Fermi level are averaged over about 0.1 eV.", "A label such as Ca1 counts that element's sites, in the structure's order.", "The formation energy is relative to fcc Ca, tetragonal In and grey Sn.", "Our list of phases has no other structure of this formula, so none was compared.", "r²SCAN puts grey tin, the reference for Sn, about 0.1 eV per atom too far below white tin, the metal (against the real difference in Mehl et al., arXiv:2010.07168). So a metal's formation energy can be about 0.1 eV too high for each Sn atom, as our fit to measured intermetallics also finds, with a wide scatter. That changes its energy above the hull only where elemental Sn is a competing phase."], "caution": "Some of these results are doubtful; see the notes after them.", "values": {"formation_energy_eV_per_atom": -0.463, "energy_above_hull_meV_per_atom": 28, "cohesive_energy_eV_per_atom": 2.71, "band_gap_eV": 0.0, "states_at_fermi_level_per_eV_per_atom": 0.39, "unenhanced_sommerfeld_coefficient_mJ_per_K2_per_mol_of_atoms": 0.92, "density_g_per_cm3": 3.03, "volume_Å3_per_atom": 33.31, "magnetic_order": "ferromagnetic", "kind_of_order_is_decided_in_this_method": false, "net_moment_μB_per_formula_unit": 1.46, "formation_energy_with_spin_orbit_eV_per_atom": -0.465, "band_gap_with_spin_orbit_eV": 0.0, "dimensions_of_bonding": 3, "is_polar": false, "nearest_neighbours_Å": {"Ca–In": 3.21, "Ca–Sn": 3.23}, "neighbours": {"Ca1": "1 Sn at 3.23 Å, 2 In at 3.33 Å and 7 Ca at 3.57 to 4.12 Å", "Ca2": "3 In (1 at 3.23 and 2 at 3.43 Å), 1 Sn at 3.29 Å and 6 Ca at 3.60 to 3.71 Å", "Ca3": "3 In (1 at 3.21 and 2 at 3.53 Å) and 10 Ca at 3.59 to 4.12 Å", "Ca4": "1 In at 3.24 Å, 2 Sn at 3.32 Å and 8 Ca at 3.57 to 4.12 Å", "In": "9 Ca at 3.21 to 3.53 Å", "Sn": "8 Ca (2 at 3.23, 2 at 3.29 and 4 at 3.32 Å) [cube]"}, "lowest_mixture_of_other_formulas": [{"formula": "Ca8In3", "space_group": "P-1", "share_of_atoms": 0.667, "formation_energy_eV_per_atom": -0.423, "structure_is_from": "the Materials Project"}, {"formula": "Ca2Sn", "space_group": "Pnma", "share_of_atoms": 0.273, "formation_energy_eV_per_atom": -0.766, "structure_is_from": "the Materials Project"}, {"formula": "Ca", "share_of_atoms": 0.061}], "energy_above_that_mixture_meV_per_atom": 28}, "structure": {"cell": {"a": 18.838, "b": 5.443, "c": 7.688, "beta": 111.59}, "sites": [["Ca", "4i", 0.099, 0, 0.4442], ["Ca", "4i", 0.1656, 0, 0.9477], ["Ca", "4i", 0.3007, 0, 0.7084], ["Ca", "4i", 0.4768, 0, 0.2216], ["In", "4i", 0.3218, 0, 0.312], ["Sn", "2a", 0, 0, 0]], "relaxed_in": "r²SCAN", "before_relaxation": {"source": "a calculated one from the Alexandria database", "space_group": "C2/m", "cell": {"a": 18.806, "b": 5.454, "c": 7.716, "beta": 111.56}, "sites": [["Ca", "4i", 0.099, 0, 0.4473], ["Ca", "4i", 0.166, 0, 0.9465], ["Ca", "4i", 0.303, 0, 0.7125], ["Ca", "4i", 0.4766, 0, 0.2239], ["In", "4i", 0.3206, 0, 0.3123], ["Sn", "2a", 0, 0, 0]]}}, "notes_on_the_results": {"notes": ["The relaxed crystal is itself among the listed phases, one from Alexandria.", "The magnetic order is undecided, since a rougher run with opposed spins, which are slight within the atomic spheres, ended near or below parallel spins and wasn't followed up. DFT often gives a metal weak moments that the real one lacks, so this one's may not be real.", "Its states at the Fermi level have no value with spin–orbit coupling, since the ground state and the further runs with it and without it don't all have the same net moment, which may or may not be the coupling's doing."]}, "run_times": {"relaxation_and_ground_state": ["The learned potential PET-MAD, first guess at the structure, which DFT may not use (11 atoms): 17 s on 4 vCPUs (AMD EPYC).", "r²SCAN single point, 2 runs (11 atoms): 18 s (96 k-points, light settings) and 20 s (24 k-points, spin-polarised) on 4 vCPUs (AMD EPYC).", "r²SCAN single point, 11 runs: from 9 s (11 atoms, 120 k-points, spin-polarised, light settings) to 32 s (11 atoms, 243 k-points, spin-polarised) on 16 vCPUs (AMD EPYC), summing to 3.0 min.", "r²SCAN relaxation, 2 runs (11 atoms, 135 k-points): 11 s (4 steps) and 49 s (spin-polarised, 5 steps) on 16 vCPUs (AMD EPYC).", "r²SCAN single point with band energies (11 atoms, 243 k-points, bands at 164 k-points, spin-polarised): 43 s on 16 vCPUs (AMD EPYC).", "r²SCAN single point with density of states (11 atoms, 48 k-points, 384-point k-mesh for the density of states, spin-polarised): 30 s on 16 vCPUs (AMD EPYC).", "r²SCAN+SOC single point with density of states (11 atoms, 48 k-points, 384-point k-mesh for the density of states): 96 s on 16 vCPUs (AMD EPYC).", "Together these used 1.9 vCPU-hours."]}}